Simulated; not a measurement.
{"formula": "Sc3HfAs4", "space_group": "Cmmm", "property": "electric field gradients and quadrupole couplings", "method": {"name": "r²SCAN", "program": "dft", "known_error": "In our tests on 74 crystals, 83 quadrupole couplings of various elements lay typically 10% from the measured ones, and within 25% four times in five, though small ones can be far off."}, "notes": ["The gradients are for atoms at rest. Vzz is the tensor's principal value of largest size. A coupling is the size of eQVzz/h, for the isotope's tabulated quadrupole moment Q (Stone, IAEA, INDC(NDS)-0833, 2021). A site's number counts its element's sites in the structure's order.", "Spin–orbit coupling is left out, which can move the gradients at and beside Hf. In our tests it moved some heavy elements' by next to nothing, and Bi's in Bi₂Se₃ by over half."], "caution": "Some of these results are doubtful; see the notes after them.", "values": {"sites": {"Sc1": {"Vzz_1e21_V_per_m2": 0.31, "asymmetry": 0.67, "isotope": "45Sc", "quadrupole_coupling_size_MHz": 1.64, "highest_NQR_line_MHz": 0.334}, "Sc2": {"Vzz_1e21_V_per_m2": 0.32, "asymmetry": 0.6, "isotope": "45Sc", "quadrupole_coupling_size_MHz": 1.68, "highest_NQR_line_MHz": 0.347}, "Hf": {"Vzz_1e21_V_per_m2": 2.19, "asymmetry": 0.68, "isotope": "177Hf", "quadrupole_coupling_size_MHz": 178, "highest_NQR_line_MHz": 36.4}, "As1": {"Vzz_1e21_V_per_m2": -0.52, "asymmetry": 0.41, "Vzz_axis": "along b (towards a neighbouring Sc)", "isotope": "75As", "quadrupole_coupling_size_MHz": 3.91, "highest_NQR_line_MHz": 2.01}, "As2": {"Vzz_1e21_V_per_m2": 0.29, "asymmetry": 0.05, "Vzz_axis": "along b (along its bonds to Hf and Sc)", "isotope": "75As", "quadrupole_coupling_size_MHz": 2.15, "highest_NQR_line_MHz": 1.08}}}, "structure": {"cell": {"a": 7.715, "b": 10.886, "c": 3.85}, "sites": [["Sc", "2a", 0, 0, 0], ["Sc", "4f", 0.25, 0.25, 0.5], ["Hf", "2b", 0.5, 0, 0], ["As", "4h", 0.2517, 0, 0.5], ["As", "4i", 0, 0.2511, 0]], "relaxed_in": "r²SCAN", "starting_structure": "a calculated one from the Alexandria database"}, "ground_state": {"method": "r²SCAN", "program": "dft", "energy_above_hull_meV_per_atom": 0, "magnetic_order": "none"}, "notes_on_the_results": {"notes": ["By Löwdin's projections, As1's p orbital along the axis of Vzz holds 1.36 electrons, and the two across it 1.36 each on average; As2's p orbital along the axis of Vzz holds 1.37 electrons, and the two across it 1.38 each on average. These counts move charge from anions to cations, so they compare only between sites with like neighbours, and to about 0.03 electron. In our tests an imbalance of under 0.2 electron followed the gradient poorly.", "At Sc1, Sc2 and Hf, a coarser mesh of k-points may change the gradient by up to a quarter, or by 0.04 × 10²¹ V/m² where it is small."]}, "run_times": {"this_property": ["r²SCAN single point with electric field gradients, 2 runs (8 atoms): 14 s (1,152 k-points) and 23 s (2,448 k-points) on 16 vCPUs (AMD EPYC).", "r²SCAN single point (8 atoms, 600 k-points): 34 s on 4 vCPUs (AMD EPYC).", "Together these used 12 vCPU-minutes."]}}